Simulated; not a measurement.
{"formula": "Rb3TlRu2O8", "space_group": "P-3m1", "property": "magnetic ground state among collinear orders", "method": {"name": "r²SCAN", "program": "dft", "known_error": "On insulators without a U in our tests, it told rightly whether a magnet has a net moment or is an antiferromagnet in 124 of 135, missed measured ordered moments by 0.4 μB on average, and gave an order to 9 of 22 that really have none. Its competing phases and elements may have used any of our builds. Put on one zero, their energies agreed within 0.13 meV per atom in nine of ten, but about one magnetic run in fifty ended in another state."}, "notes": ["The moments are spins alone, and a site's is that within a sphere whose radius is about 0.4 of its atom's shortest bond. That holds only a third to three quarters of a 4d or 5d ion's spin.", "A label such as O1 counts that element's sites, in the structure's order.", "The values with spin–orbit coupling rest on a further run, with no atom moved and the spins started along c. All the others leave it out.", "With spin–orbit coupling a gap in r²SCAN is usually too narrow, so it needn't be nearer the real one than the gap without.", "The magnetic orders were compared without spin–orbit coupling, which is strong on Ru, and can change which is lowest."], "caution": "Some of these results are doubtful; see the notes after them.", "values": {"magnetic_order": "antiferromagnetic", "kind_of_order_is_decided_in_this_method": true, "net_moment_μB_per_formula_unit": 0.0, "site_moments_μB": {"Ru": [0.79, -0.79], "O1": [0.16, -0.16], "O2": [0.17, -0.17]}, "with_spin_orbit": {"sizes_of_spin_moments_μB": {"Ru": 0.79, "O": 0.17}}, "without_it_on_the_same_k_points": {"sizes_of_spin_moments_μB": {"Ru": 0.79, "O": 0.17}}, "list_of_orders": [{"order": "spins opposed in 2/3 of the Ru–Ru pairs at 4.86 Å and 1/3 at 6.12 Å", "energy_meV_per_magnetic_atom": -2.8}, {"order": "the ground state's order (spins opposed in all of the Ru–Ru pairs at 4.86 Å and all at 6.12 Å)", "energy_meV_per_magnetic_atom": -2.7}, {"order": "spins opposed in 2/3 of the Ru–Ru pairs at 4.86 Å and 2/3 at 6.12 Å", "energy_meV_per_magnetic_atom": -2.6}, {"order": "spins opposed in 1/3 of the Ru–Ru pairs at 4.86 Å and 2/3 at 6.12 Å", "energy_meV_per_magnetic_atom": -2.5}, {"order": "parallel spins", "energy_meV_per_magnetic_atom": 0}]}, "structure": {"cell": {"a": 6.266, "c": 8.179}, "sites": [["Rb", "1a", 0, 0, 0], ["Rb", "2d", "1/3", "2/3", 0.3451], ["Tl", "1b", 0, 0, 0.5], ["Ru", "2d", "1/3", "2/3", 0.8016], ["O", "2d", "1/3", "2/3", 0.0147], ["O", "6i", 0.1821, 0.8179, 0.7159]], "relaxed_in": "r²SCAN", "starting_structure": "a calculated one from the Alexandria database"}, "ground_state": {"method": "r²SCAN", "program": "dft", "energy_above_hull_meV_per_atom": 30}, "notes_on_the_results": {"notes": ["By their coarse meshes of k-points, the list's energies can be several meV off.", "Spins are opposed in all of the Ru–Ru pairs at 4.86 Å and in all at 6.12 Å. The spins form alternating (001) layers, 3.2 to 4.9 Å apart.", "This is the lowest state found from nine collinear starts. The list's distances and energies, per Ru, are from rougher runs with fewer k-points, on the structure relaxed from parallel spins. With the full k-points, and relaxed only where that promised a gain, this state lies 2.7 meV per Ru below parallel spins. Relaxing this order promised next to no gain, so its structure is the one to which the parallel start relaxed. The list leaves out further states, from −2.5 up.", "Without a U, the gap in r²SCAN of a compound with moments on an open d shell can be several times too narrow."]}}